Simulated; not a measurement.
{"formula": "CrRh6Ir", "space_group": "P4/mmm", "property": "Bader charges", "method": {"name": "r²SCAN, with Bader's analysis of the density", "program": "our DFT code", "known_error": "In our tests on over 100 crystals, our DFT code's and VASP's mean charges of an element differed by 0.01 e in the median, and by about 0.3 e at most, in perchlorates, where our DFT code's match a calculation with all the electrons."}, "notes": ["A Bader charge is not an oxidation state: in a salt it's usually smaller, and in an alloy it also counts how the atoms share the space.", "Our own script averages the atoms' charges, and gives any maximum of the density on a bond between two like atoms of a non-metal or metalloid to those atoms.", "Electrons between the atoms, as in an electride, count as an atom's unless the density has a maximum there.", "The values leave out spin–orbit coupling.", "The remaining notes are on the crystal's structure and ground state.", "r²SCAN puts the magnetic metals Cr, Fe and Co too low in energy beside many of their compounds, so one that has been made can seem unstable, most of all where that element is among its competing phases.", "r²SCAN can give a metal moments that are too large, or that the real one lacks, and can choose the wrong order."], "values": {"mean_charges_e": {"Cr": 1.01, "Rh": -0.14, "Ir": -0.16}, "mean_basin_volumes_Å3": {"Cr": 9.7, "Rh": 14.1, "Ir": 15.2}}, "structure": {"cell": {"a": 5.369, "c": 3.808}, "sites": [["Cr", "1a", 0, 0, 0], ["Rh", "2f", 0, 0.5, 0], ["Rh", "4k", 0.2501, 0.2501, 0.5], ["Ir", "1c", 0.5, 0.5, 0]], "relaxed_in": "r²SCAN", "starting_structure": "a calculated one from the Alexandria database"}, "ground_state": {"method": "r²SCAN", "program": "our DFT code", "energy_above_hull_meV_per_atom": 24, "magnetic_order": "antiferromagnetic"}, "run_times": {"this_property": ["Our DFT code, r²SCAN single point with Bader charges (16 atoms, 420 k-points, spin-polarised): 42 s on 16 vCPUs (AMD EPYC)."]}}